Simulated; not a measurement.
{"material": "amorphous Sn₀.₉Si₀.₁O₂ on 4H-SiC", "family": "amorphous insulators on GaN and silicon carbide", "design": {"channel": "4H-SiC", "host": "Sn", "guest": "Si", "share": 0.1, "nitrogen": 0}, "what": "one periodic stack of amorphous Sn₀.₉Si₀.₁O₂ and 4H-SiC(0001), with two interfaces", "formula": "Sn31C120H24O80Si123", "method": "Quenched from the melt with the learned potential PET-MAD, and partly relaxed in r²SCAN with the channel's inner planes held. The barriers use this stack's line-up, HSE06 edges for the channel, and dielectric-dependent PBE0 edges for the vibrating glass. The channel is two mirrored halves, whose backs are capped with hydrogen and face each other across a gap.", "check_against_measurements": {"summary": "Barriers for holes were compared with 18 photoemission values from three groups, mostly of simple oxides on GaN. A change of insulator within one group's values was 0.63 eV off, against 1.03 eV for predicting no change, but among the metal oxides alone it was hardly better than predicting no change. Barriers for electrons failed the same check (1.6 eV off, no better than no change), and oxynitrides, the interface's own dipole and the other properties are unchecked.", "properties": {"barrier for holes": {"bar": "missed, with an error in a change of 0.63 eV, where 0.5 was allowed and predicting no change gives 1.03", "least_change_taken_as_resolved": "0.65 eV"}}, "failed": {"barrier for electrons": "an error in a change of 1.63 eV, against a bar of 0.50 and 1.60 for predicting no change"}}, "known_limit": "Against 12 measured cases on GaN and SiC, ten of this method's conduction edges were within about 0.8 eV, as often high as low. MgO's was about 3 eV too low, and that of an oxide of Al and Ti 1.5 eV too high. So a change in the barrier for electrons between insulators was no better than predicting none.", "caveats": ["By our own rule, a cell is partly crystallised if its cations' strongest Bragg peak is over half a perfect crystal's. Glassy ones have 0.15 to 0.4 of it, and some lie between.", "The hybrid's gaps of these glasses can miss those of real films by about 2 eV either way. Silica's is 9.9 eV against a measured 8.9 (Afanas'ev and Stesmans, 2000), and MgO's barriers on GaN are 2.3 eV for holes and 0.1 for electrons, against a measured 1.2 and 2.8 (Supardan and colleagues, 2019)."], "quench_ps": 14.1, "partly_crystallised": false, "strongest_bragg_peak_of_the_cations": 0.408, "barriers_ev": {"electrons": -1.973, "holes": 2.308}, "r2scan_gap_at_one_k_point_ev": 0.736, "largest_force_left_ev_angstrom": 0.052, "structure_from_learned_potential": {"lattice_angstrom": [[9.228, 5.328, 0.0], [-9.228, 5.328, 0.0], [0.0, 0.0, 45.666]], "sites_fractional": [["Si", 0.0023, 0.5028, 0.6011], ["Si", 0.1741, 0.8359, 0.603], ["Si", 0.0056, 0.0053, 0.5992], ["Si", 0.1734, 0.3424, 0.5991], ["Si", 0.3389, 0.674, 0.6001], ["Si", 0.3368, 0.1689, 0.6001], ["Si", 0.5052, 0.5068, 0.6006], ["Si", 0.6729, 0.8381, 0.6003], ["Si", 0.5064, 0.0067, 0.6011], ["Si", 0.6717, 0.3358, 0.6013], ["Si", 0.8359, 0.6665, 0.6013], ["Si", 0.8382, 0.1696, 0.6002], ["C", 0.1698, 0.6698, 0.5871], ["C", 0.337, 0.0024, 0.587], ["C", 0.1718, 0.1724, 0.586], ["C", 0.339, 0.5073, 0.5858], ["C", 0.5052, 0.8393, 0.5867], ["C", 0.5042, 0.337, 0.5874], ["C", 0.6716, 0.6705, 0.5863], ["C", 0.8387, 0.0039, 0.5857], ["C", 0.6715, 0.1707, 0.5865], ["C", 0.8358, 0.501, 0.5863], ["C", 0.0057, 0.8362, 0.588], ["C", 0.004, 0.3373, 0.5865], ["Si", 0.1669, 0.6674, 0.5457], ["Si", 0.3336, 0.9999, 0.5456], ["Si", 0.1674, 0.1676, 0.5449], ["Si", 0.3344, 0.5015, 0.5449], ["Si", 0.5008, 0.8344, 0.5454], ["Si", 0.5011, 0.3341, 0.5456], ["Si", 0.6675, 0.6672, 0.5454], ["Si", 0.834, 0.0004, 0.5449], ["Si", 0.6673, 0.1674, 0.5454], ["Si", 0.8334, 0.4998, 0.5454], ["Si", 0.0011, 0.8334, 0.5459], ["Si", 0.0004, 0.3341, 0.5452], ["C", 0.1667, 0.5, 0.5313], ["C", 0.3333, 0.8333, 0.5313], ["C", 0.1667, 1.0, 0.5313], ["C", 0.3333, 0.3333, 0.5313], ["C", 0.5, 0.6667, 0.5313], ["C", 0.5, 0.1667, 0.5313], ["C", 0.6667, 0.5, 0.5313], ["C", 0.8333, 0.8333, 0.5313], ["C", 0.6667, 1.0, 0.5313], ["C", 0.8333, 0.3333, 0.5313], ["C", 0.0, 0.6667, 0.5313], ["C", 0.0, 0.1667, 0.5313], ["Si", 0.1667, 0.5, 0.4898], ["Si", 0.3333, 0.8333, 0.4898], ["Si", 0.1667, 1.0, 0.4898], ["Si", 0.3333, 0.3333, 0.4898], ["Si", 0.5, 0.6667, 0.4898], ["Si", 0.5, 0.1667, 0.4898], ["Si", 0.6667, 0.5, 0.4898], ["Si", 0.8333, 0.8333, 0.4898], ["Si", 0.6667, 1.0, 0.4898], ["Si", 0.8333, 0.3333, 0.4898], ["Si", 0.0, 0.6667, 0.4898], ["Si", 0.0, 0.1667, 0.4898], ["C", 0.1667, 0.6667, 0.476], ["C", 0.3333, 0.0, 0.476], ["C", 0.1667, 0.1667, 0.476], ["C", 0.3333, 0.5, 0.476], ["C", 0.5, 0.8333, 0.476], ["C", 0.5, 0.3333, 0.476], ["C", 0.6667, 0.6667, 0.476], ["C", 0.8333, 0.0, 0.476], ["C", 0.6667, 0.1667, 0.476], ["C", 0.8333, 0.5, 0.476], ["C", 0.0, 0.8333, 0.476], ["C", 0.0, 0.3333, 0.476], ["Si", 0.1667, 0.6667, 0.4347], ["Si", 0.3333, 0.0, 0.4347], ["Si", 0.1667, 0.1667, 0.4347], ["Si", 0.3333, 0.5, 0.4347], ["Si", 0.5, 0.8333, 0.4347], ["Si", 0.5, 0.3333, 0.4347], ["Si", 0.6667, 0.6667, 0.4347], ["Si", 0.8333, 0.0, 0.4347], ["Si", 0.6667, 0.1667, 0.4347], ["Si", 0.8333, 0.5, 0.4347], ["Si", 0.0, 0.8333, 0.4347], ["Si", 0.0, 0.3333, 0.4347], ["C", 1.0, 0.5, 0.421], ["C", 0.1667, 0.8333, 0.421], ["C", 0.0, 0.0, 0.421], ["C", 0.1667, 0.3333, 0.421], ["C", 0.3333, 0.6667, 0.421], ["C", 0.3333, 0.1667, 0.421], ["C", 0.5, 0.5, 0.421], ["C", 0.6667, 0.8333, 0.421], ["C", 0.5, 1.0, 0.421], ["C", 0.6667, 0.3333, 0.421], ["C", 0.8333, 0.6667, 0.421], ["C", 0.8333, 0.1667, 0.421], ["Si", 1.0, 0.5, 0.3796], ["Si", 0.1667, 0.8333, 0.3796], ["Si", 0.0, 0.0, 0.3796], ["Si", 0.1667, 0.3333, 0.3796], ["Si", 0.3333, 0.6667, 0.3796], ["Si", 0.3333, 0.1667, 0.3796], ["Si", 0.5, 0.5, 0.3796], ["Si", 0.6667, 0.8333, 0.3796], ["Si", 0.5, 1.0, 0.3796], ["Si", 0.6667, 0.3333, 0.3796], ["Si", 0.8333, 0.6667, 0.3796], ["Si", 0.8333, 0.1667, 0.3796], ["C", 0.1667, 0.6667, 0.3657], ["C", 0.3333, 0.0, 0.3657], ["C", 0.1667, 0.1667, 0.3657], ["C", 0.3333, 0.5, 0.3657], ["C", 0.5, 0.8333, 0.3657], ["C", 0.5, 0.3333, 0.3657], ["C", 0.6667, 0.6667, 0.3657], ["C", 0.8333, 0.0, 0.3657], ["C", 0.6667, 0.1667, 0.3657], ["C", 0.8333, 0.5, 0.3657], ["C", 0.0, 0.8333, 0.3657], ["C", 0.0, 0.3333, 0.3657], ["H", 0.1667, 0.6667, 0.3423], ["H", 0.3333, 0.0, 0.3423], ["H", 0.1667, 0.1667, 0.3423], ["H", 0.3333, 0.5, 0.3423], ["H", 0.5, 0.8333, 0.3423], ["H", 0.5, 0.3333, 0.3423], ["H", 0.6667, 0.6667, 0.3423], ["H", 0.8333, 0.0, 0.3423], ["H", 0.6667, 0.1667, 0.3423], ["H", 0.8333, 0.5, 0.3423], ["H", 0.0, 0.8333, 0.3423], ["H", 0.0, 0.3333, 0.3423], ["Si", 0.0, 0.5033, 0.9989], ["Si", 0.1612, 0.8328, 0.001], ["Si", 0.9976, 0.0002, 0.9991], ["Si", 0.1632, 0.3347, 0.0013], ["Si", 0.3343, 0.6702, 0.0002], ["Si", 0.3304, 0.1695, 0.0002], ["Si", 0.4941, 0.4981, 0.9995], ["Si", 0.6671, 0.8396, 0.9975], ["Si", 0.4994, 0.0053, 0.9982], ["Si", 0.6644, 0.3346, 0.9998], ["Si", 0.831, 0.6666, 0.9987], ["Si", 0.8286, 0.169, 0.9995], ["C", 0.1662, 0.6685, 0.014], ["C", 0.3303, 0.0014, 0.0129], ["C", 0.1626, 0.1662, 0.0141], ["C", 0.331, 0.5022, 0.0145], ["C", 0.5006, 0.8378, 0.0128], ["C", 0.4979, 0.3344, 0.0142], ["C", 0.6633, 0.6679, 0.0117], ["C", 0.8335, 0.0033, 0.0131], ["C", 0.6643, 0.1685, 0.0141], ["C", 0.8328, 0.5018, 0.0132], ["C", 0.9959, 0.8344, 0.0138], ["C", 0.9967, 0.3352, 0.0133], ["Si", 0.1665, 0.6667, 0.0551], ["Si", 0.3332, 0.0005, 0.0546], ["Si", 0.1656, 0.1661, 0.0551], ["Si", 0.3333, 0.5006, 0.0552], ["Si", 0.5006, 0.8345, 0.0543], ["Si", 0.4998, 0.3336, 0.055], ["Si", 0.6659, 0.6669, 0.054], ["Si", 0.8334, 0.0005, 0.0545], ["Si", 0.6662, 0.1667, 0.0549], ["Si", 0.8333, 0.5004, 0.0546], ["Si", 0.999, 0.8336, 0.055], ["Si", 0.9991, 0.3337, 0.0548], ["C", 0.1667, 0.5, 0.0688], ["C", 0.3333, 0.8333, 0.0688], ["C", 0.1667, 1.0, 0.0688], ["C", 0.3333, 0.3333, 0.0688], ["C", 0.5, 0.6667, 0.0688], ["C", 0.5, 0.1667, 0.0688], ["C", 0.6667, 0.5, 0.0688], ["C", 0.8333, 0.8333, 0.0688], ["C", 0.6667, 1.0, 0.0688], ["C", 0.8333, 0.3333, 0.0688], ["C", 0.0, 0.6667, 0.0688], ["C", 0.0, 0.1667, 0.0688], ["Si", 0.1667, 0.5, 0.1103], ["Si", 0.3333, 0.8333, 0.1103], ["Si", 0.1667, 1.0, 0.1103], ["Si", 0.3333, 0.3333, 0.1103], ["Si", 0.5, 0.6667, 0.1103], ["Si", 0.5, 0.1667, 0.1103], ["Si", 0.6667, 0.5, 0.1103], ["Si", 0.8333, 0.8333, 0.1103], ["Si", 0.6667, 1.0, 0.1103], ["Si", 0.8333, 0.3333, 0.1103], ["Si", 0.0, 0.6667, 0.1103], ["Si", 0.0, 0.1667, 0.1103], ["C", 0.1667, 0.6667, 0.1241], ["C", 0.3333, 0.0, 0.1241], ["C", 0.1667, 0.1667, 0.1241], ["C", 0.3333, 0.5, 0.1241], ["C", 0.5, 0.8333, 0.1241], ["C", 0.5, 0.3333, 0.1241], ["C", 0.6667, 0.6667, 0.1241], ["C", 0.8333, 0.0, 0.1241], ["C", 0.6667, 0.1667, 0.1241], ["C", 0.8333, 0.5, 0.1241], ["C", 0.0, 0.8333, 0.1241], ["C", 0.0, 0.3333, 0.1241], ["Si", 0.1667, 0.6667, 0.1654], ["Si", 0.3333, 0.0, 0.1654], ["Si", 0.1667, 0.1667, 0.1654], ["Si", 0.3333, 0.5, 0.1654], ["Si", 0.5, 0.8333, 0.1654], ["Si", 0.5, 0.3333, 0.1654], ["Si", 0.6667, 0.6667, 0.1654], ["Si", 0.8333, 0.0, 0.1654], ["Si", 0.6667, 0.1667, 0.1654], ["Si", 0.8333, 0.5, 0.1654], ["Si", 0.0, 0.8333, 0.1654], ["Si", 0.0, 0.3333, 0.1654], ["C", 1.0, 0.5, 0.1791], ["C", 0.1667, 0.8333, 0.1791], ["C", 0.0, 0.0, 0.1791], ["C", 0.1667, 0.3333, 0.1791], ["C", 0.3333, 0.6667, 0.1791], ["C", 0.3333, 0.1667, 0.1791], ["C", 0.5, 0.5, 0.1791], ["C", 0.6667, 0.8333, 0.1791], ["C", 0.5, 1.0, 0.1791], ["C", 0.6667, 0.3333, 0.1791], ["C", 0.8333, 0.6667, 0.1791], ["C", 0.8333, 0.1667, 0.1791], ["Si", 1.0, 0.5, 0.2205], ["Si", 0.1667, 0.8333, 0.2205], ["Si", 0.0, 0.0, 0.2205], ["Si", 0.1667, 0.3333, 0.2205], ["Si", 0.3333, 0.6667, 0.2205], ["Si", 0.3333, 0.1667, 0.2205], ["Si", 0.5, 0.5, 0.2205], ["Si", 0.6667, 0.8333, 0.2205], ["Si", 0.5, 1.0, 0.2205], ["Si", 0.6667, 0.3333, 0.2205], ["Si", 0.8333, 0.6667, 0.2205], ["Si", 0.8333, 0.1667, 0.2205], ["C", 0.1667, 0.6667, 0.2344], ["C", 0.3333, 0.0, 0.2344], ["C", 0.1667, 0.1667, 0.2344], ["C", 0.3333, 0.5, 0.2344], ["C", 0.5, 0.8333, 0.2344], ["C", 0.5, 0.3333, 0.2344], ["C", 0.6667, 0.6667, 0.2344], ["C", 0.8333, 0.0, 0.2344], ["C", 0.6667, 0.1667, 0.2344], ["C", 0.8333, 0.5, 0.2344], ["C", 0.0, 0.8333, 0.2344], ["C", 0.0, 0.3333, 0.2344], ["H", 0.1667, 0.6667, 0.2578], ["H", 0.3333, 0.0, 0.2578], ["H", 0.1667, 0.1667, 0.2578], ["H", 0.3333, 0.5, 0.2578], ["H", 0.5, 0.8333, 0.2578], ["H", 0.5, 0.3333, 0.2578], ["H", 0.6667, 0.6667, 0.2578], ["H", 0.8333, 0.0, 0.2578], ["H", 0.6667, 0.1667, 0.2578], ["H", 0.8333, 0.5, 0.2578], ["H", 0.0, 0.8333, 0.2578], ["H", 0.0, 0.3333, 0.2578], ["O", 0.8395, 0.1654, 0.6357], ["O", 0.5482, 0.1345, 0.8105], ["O", 0.0843, 0.9494, 0.7191], ["O", 0.9989, 0.5017, 0.6366], ["O", 0.9276, 0.4924, 0.8608], ["O", 0.9178, 0.6798, 0.8976], ["Sn", 0.8441, 0.5015, 0.6619], ["Sn", 0.6149, 0.1849, 0.935], ["O", 0.9231, 0.2849, 0.8065], ["Sn", 0.2251, 0.7719, 0.677], ["O", 0.41, 0.3159, 0.8009], ["O", 0.836, 0.6678, 0.9632], ["Sn", 0.6523, 0.7163, 0.8894], ["O", 0.4452, 0.6416, 0.8273], ["O", 0.1744, 0.332, 0.9656], ["O", 0.3671, 0.8375, 0.7892], ["O", 0.6783, 0.9355, 0.8034], ["Sn", 0.8286, 0.024, 0.9366], ["O", 0.8217, 0.8589, 0.6889], ["Sn", 0.7545, 0.488, 0.88], ["O", 0.3295, 0.1634, 0.636], ["O", 0.2005, 0.3991, 0.8027], ["O", 0.7701, 0.1653, 0.8596], ["Si", 0.3144, 0.3293, 0.9515], ["O", 0.6798, 0.8605, 0.9624], ["Sn", 0.5487, 0.4928, 0.827], ["O", 0.6575, 0.0392, 0.9121], ["O", 0.1015, 0.3831, 0.8547], ["O", 0.685, 0.8481, 0.6354], ["O", 0.3761, 0.4133, 0.858], ["Sn", 0.5052, 0.7544, 0.7885], ["O", 0.4453, 0.6659, 0.894], ["O", 0.9016, 0.6276, 0.7465], ["O", 0.6732, 0.2074, 0.7548], ["O", 0.1759, 0.8123, 0.9133], ["O", 0.769, 0.7792, 0.7424], ["O", 0.2188, 0.7434, 0.7292], ["O", 0.6813, 0.0111, 0.6875], ["O", 0.8336, 0.8567, 0.9148], ["O", 0.9976, 0.4383, 0.74], ["Sn", 0.0898, 0.6845, 0.8774], ["Sn", 0.6628, 0.8448, 0.7157], ["O", 0.3213, 0.1885, 0.9647], ["O", 0.6618, 0.3367, 0.9645], ["O", 0.2294, 0.9943, 0.8329], ["Sn", 0.9782, 0.8107, 0.9358], ["O", 0.8335, 0.6513, 0.6362], ["Si", 0.6483, 0.0112, 0.8765], ["O", 0.036, 0.133, 0.8294], ["O", 0.4001, 0.9479, 0.6947], ["O", 0.7803, 0.3448, 0.9076], ["O", 0.4994, 0.0205, 0.9631], ["O", 0.6773, 0.3314, 0.6376], ["Sn", 0.3112, 0.567, 0.8612], ["Sn", 0.5478, 0.2691, 0.7763], ["O", 0.1906, 0.3565, 0.6351], ["Sn", 0.1814, 0.6626, 0.941], ["Sn", 0.3059, 0.3672, 0.7703], ["O", 0.1889, 0.3349, 0.7332], ["Sn", 0.1948, 0.1988, 0.6584], ["O", 0.0115, 0.6759, 0.6854], ["O", 0.7377, 0.5503, 0.6934], ["O", 0.5785, 0.3482, 0.8562], ["O", 0.4644, 0.176, 0.9088], ["O", 0.3384, 0.6743, 0.9643], ["O", 0.5089, 0.0141, 0.6365], ["Sn", 0.53, 0.4286, 0.7037], ["O", 0.4961, 0.971, 0.8616], ["Sn", 0.3735, 0.9356, 0.8272], ["O", 0.2417, 0.7224, 0.8483], ["O", 0.948, 0.8136, 0.8023], ["O", 0.5213, 0.6346, 0.6983], ["O", 0.7126, 0.6369, 0.8543], ["O", 0.1886, 0.839, 0.6385], ["O", 0.0148, 0.026, 0.6355], ["O", 0.991, 0.9897, 0.9619], ["O", 0.614, 0.517, 0.9063], ["Sn", 0.2013, 0.5453, 0.7315], ["O", 0.0135, 0.5112, 0.9632], ["O", 0.7024, 0.8999, 0.8695], ["O", 0.1407, 0.1383, 0.7709], ["O", 0.5031, 0.5154, 0.6359], ["O", 0.4982, 0.2353, 0.6927], ["Sn", 0.0932, 0.0135, 0.8067], ["O", 0.9624, 0.1815, 0.9093], ["Sn", 0.8371, 0.0083, 0.66], ["Sn", 0.9444, 0.3294, 0.8877], ["O", 0.3728, 0.0859, 0.7599], ["O", 0.6078, 0.637, 0.7907], ["O", 0.13, 0.5413, 0.902], ["O", 0.2917, 0.3233, 0.917], ["O", 0.6984, 0.4598, 0.7978], ["Sn", 0.9086, 0.7496, 0.713], ["O", 0.4615, 0.4716, 0.9642], ["O", 0.8581, 0.0887, 0.7349], ["O", 0.8172, 0.169, 0.9636], ["O", 0.2372, 0.5876, 0.6874], ["O", 0.7891, 0.3045, 0.6872], ["Sn", 0.0542, 0.112, 0.7294], ["O", 0.0315, 0.1524, 0.6852], ["O", 0.3374, 0.3685, 0.6834], ["O", 0.3608, 0.581, 0.7601], ["O", 0.1422, 0.8163, 0.9651], ["Si", 0.0652, 0.2947, 0.8224], ["Sn", 0.5835, 0.1344, 0.6719], ["Sn", 0.8327, 0.2608, 0.7277], ["O", 0.5376, 0.864, 0.7457], ["Sn", 0.3817, 0.558, 0.6629], ["O", 0.4907, 0.3914, 0.7465], ["Sn", 0.4378, 0.3266, 0.8905], ["Sn", 0.7977, 0.6624, 0.7773], ["O", 0.3428, 0.6824, 0.6362], ["Sn", 0.7306, 0.129, 0.815], ["Sn", 0.3862, 0.9278, 0.7425]]}, "structure_after_r2scan": {"lattice_angstrom": [[9.228, 5.328, 0.0], [-9.228, 5.328, 0.0], [0.0, 0.0, 45.666]], "sites_fractional": [["Si", 0.0036, 0.5014, 0.6005], ["Si", 0.1709, 0.8331, 0.6015], ["Si", 0.0045, 0.0024, 0.5985], ["Si", 0.1724, 0.3379, 0.5997], ["Si", 0.3362, 0.6695, 0.6003], ["Si", 0.3358, 0.1654, 0.5998], ["Si", 0.5039, 0.504, 0.6002], ["Si", 0.671, 0.834, 0.6004], ["Si", 0.5022, 0.0006, 0.6002], ["Si", 0.6704, 0.3335, 0.5996], ["Si", 0.835, 0.6645, 0.6009], ["Si", 0.8338, 0.1648, 0.6003], ["C", 0.1695, 0.6673, 0.5867], ["C", 0.3354, 0.9995, 0.5865], ["C", 0.1709, 0.1696, 0.5861], ["C", 0.3367, 0.5036, 0.5863], ["C", 0.503, 0.8342, 0.5869], ["C", 0.503, 0.3346, 0.5873], ["C", 0.6704, 0.668, 0.5864], ["C", 0.8365, 0.001, 0.5861], ["C", 0.6689, 0.1668, 0.5864], ["C", 0.8362, 0.4993, 0.5862], ["C", 0.0033, 0.8337, 0.5874], ["C", 0.002, 0.333, 0.5875], ["Si", 0.1672, 0.6669, 0.5452], ["Si", 0.3334, 0.9996, 0.5452], ["Si", 0.1675, 0.1673, 0.5448], ["Si", 0.3339, 0.501, 0.545], ["Si", 0.5002, 0.8331, 0.5453], ["Si", 0.5007, 0.3336, 0.5453], ["Si", 0.6674, 0.6669, 0.5452], ["Si", 0.8336, 1.0, 0.5448], ["Si", 0.667, 0.1666, 0.545], ["Si", 0.8337, 0.4998, 0.545], ["Si", 0.0005, 0.8331, 0.5454], ["Si", 0.0, 0.3331, 0.5453], ["C", 0.1667, 0.5, 0.5313], ["C", 0.3333, 0.8333, 0.5313], ["C", 0.1667, 1.0, 0.5313], ["C", 0.3333, 0.3333, 0.5313], ["C", 0.5, 0.6667, 0.5313], ["C", 0.5, 0.1667, 0.5313], ["C", 0.6667, 0.5, 0.5313], ["C", 0.8333, 0.8333, 0.5313], ["C", 0.6667, 1.0, 0.5313], ["C", 0.8333, 0.3333, 0.5313], ["C", 0.0, 0.6667, 0.5313], ["C", 0.0, 0.1667, 0.5313], ["Si", 0.1667, 0.5, 0.4898], ["Si", 0.3333, 0.8333, 0.4898], ["Si", 0.1667, 1.0, 0.4898], ["Si", 0.3333, 0.3333, 0.4898], ["Si", 0.5, 0.6667, 0.4898], ["Si", 0.5, 0.1667, 0.4898], ["Si", 0.6667, 0.5, 0.4898], ["Si", 0.8333, 0.8333, 0.4898], ["Si", 0.6667, 1.0, 0.4898], ["Si", 0.8333, 0.3333, 0.4898], ["Si", 0.0, 0.6667, 0.4898], ["Si", 0.0, 0.1667, 0.4898], ["C", 0.1667, 0.6667, 0.476], ["C", 0.3333, 0.0, 0.476], ["C", 0.1667, 0.1667, 0.476], ["C", 0.3333, 0.5, 0.476], ["C", 0.5, 0.8333, 0.476], ["C", 0.5, 0.3333, 0.476], ["C", 0.6667, 0.6667, 0.476], ["C", 0.8333, 0.0, 0.476], ["C", 0.6667, 0.1667, 0.476], ["C", 0.8333, 0.5, 0.476], ["C", 0.0, 0.8333, 0.476], ["C", 0.0, 0.3333, 0.476], ["Si", 0.1667, 0.6667, 0.4347], ["Si", 0.3333, 0.0, 0.4347], ["Si", 0.1667, 0.1667, 0.4347], ["Si", 0.3333, 0.5, 0.4347], ["Si", 0.5, 0.8333, 0.4347], ["Si", 0.5, 0.3333, 0.4347], ["Si", 0.6667, 0.6667, 0.4347], ["Si", 0.8333, 0.0, 0.4347], ["Si", 0.6667, 0.1667, 0.4347], ["Si", 0.8333, 0.5, 0.4347], ["Si", 0.0, 0.8333, 0.4347], ["Si", 0.0, 0.3333, 0.4347], ["C", 1.0, 0.5, 0.421], ["C", 0.1667, 0.8333, 0.421], ["C", 0.0, 0.0, 0.421], ["C", 0.1667, 0.3333, 0.421], ["C", 0.3333, 0.6667, 0.421], ["C", 0.3333, 0.1667, 0.421], ["C", 0.5, 0.5, 0.421], ["C", 0.6667, 0.8333, 0.421], ["C", 0.5, 1.0, 0.421], ["C", 0.6667, 0.3333, 0.421], ["C", 0.8333, 0.6667, 0.421], ["C", 0.8333, 0.1667, 0.421], ["Si", 1.0, 0.5, 0.3796], ["Si", 0.1667, 0.8333, 0.3796], ["Si", 0.0, 0.0, 0.3796], ["Si", 0.1667, 0.3333, 0.3796], ["Si", 0.3333, 0.6667, 0.3796], ["Si", 0.3333, 0.1667, 0.3796], ["Si", 0.5, 0.5, 0.3796], ["Si", 0.6667, 0.8333, 0.3796], ["Si", 0.5, 1.0, 0.3796], ["Si", 0.6667, 0.3333, 0.3796], ["Si", 0.8333, 0.6667, 0.3796], ["Si", 0.8333, 0.1667, 0.3796], ["C", 0.1667, 0.6667, 0.3657], ["C", 0.3333, 0.0, 0.3657], ["C", 0.1667, 0.1667, 0.3657], ["C", 0.3333, 0.5, 0.3657], ["C", 0.5, 0.8333, 0.3657], ["C", 0.5, 0.3333, 0.3657], ["C", 0.6667, 0.6667, 0.3657], ["C", 0.8333, 0.0, 0.3657], ["C", 0.6667, 0.1667, 0.3657], ["C", 0.8333, 0.5, 0.3657], ["C", 0.0, 0.8333, 0.3657], ["C", 0.0, 0.3333, 0.3657], ["H", 0.1667, 0.6667, 0.3423], ["H", 0.3333, 0.0, 0.3423], ["H", 0.1667, 0.1667, 0.3423], ["H", 0.3333, 0.5, 0.3423], ["H", 0.5, 0.8333, 0.3423], ["H", 0.5, 0.3333, 0.3423], ["H", 0.6667, 0.6667, 0.3423], ["H", 0.8333, 0.0, 0.3423], ["H", 0.6667, 0.1667, 0.3423], ["H", 0.8333, 0.5, 0.3423], ["H", 0.0, 0.8333, 0.3423], ["H", 0.0, 0.3333, 0.3423], ["Si", 0.9986, 0.4997, 0.9991], ["Si", 0.1592, 0.8293, 0.9997], ["Si", 0.9959, 0.9968, 0.9998], ["Si", 0.1628, 0.3319, 0.0011], ["Si", 0.3341, 0.6665, 0.0008], ["Si", 0.3297, 0.1667, 0.0005], ["Si", 0.493, 0.4951, 1.0], ["Si", 0.6649, 0.8347, 0.9984], ["Si", 0.4974, 0.0003, 0.999], ["Si", 0.663, 0.3311, 1.0], ["Si", 0.8256, 0.66, 0.0003], ["Si", 0.8267, 0.1656, 0.9996], ["C", 0.1652, 0.6665, 0.0134], ["C", 0.3277, 0.9974, 0.0124], ["C", 0.1613, 0.1633, 0.014], ["C", 0.3296, 0.4986, 0.0146], ["C", 0.4993, 0.8343, 0.0133], ["C", 0.4975, 0.3318, 0.0142], ["C", 0.6606, 0.6645, 0.0126], ["C", 0.8319, 0.0006, 0.0131], ["C", 0.663, 0.1652, 0.0141], ["C", 0.8314, 0.4975, 0.0136], ["C", 0.9946, 0.8304, 0.0134], ["C", 0.9957, 0.3318, 0.0129], ["Si", 0.1664, 0.6668, 0.0549], ["Si", 0.3323, 0.9994, 0.0546], ["Si", 0.1653, 0.1657, 0.0552], ["Si", 0.333, 0.4999, 0.0554], ["Si", 0.5004, 0.8338, 0.0547], ["Si", 0.4998, 0.3331, 0.0551], ["Si", 0.665, 0.666, 0.0546], ["Si", 0.8332, 0.0003, 0.0547], ["Si", 0.666, 0.1663, 0.055], ["Si", 0.833, 0.4992, 0.0549], ["Si", 0.9993, 0.833, 0.055], ["Si", 0.999, 0.333, 0.0548], ["C", 0.1667, 0.5, 0.0688], ["C", 0.3333, 0.8333, 0.0688], ["C", 0.1667, 1.0, 0.0688], ["C", 0.3333, 0.3333, 0.0688], ["C", 0.5, 0.6667, 0.0688], ["C", 0.5, 0.1667, 0.0688], ["C", 0.6667, 0.5, 0.0688], ["C", 0.8333, 0.8333, 0.0688], ["C", 0.6667, 1.0, 0.0688], ["C", 0.8333, 0.3333, 0.0688], ["C", 0.0, 0.6667, 0.0688], ["C", 0.0, 0.1667, 0.0688], ["Si", 0.1667, 0.5, 0.1103], ["Si", 0.3333, 0.8333, 0.1103], ["Si", 0.1667, 1.0, 0.1103], ["Si", 0.3333, 0.3333, 0.1103], ["Si", 0.5, 0.6667, 0.1103], ["Si", 0.5, 0.1667, 0.1103], ["Si", 0.6667, 0.5, 0.1103], ["Si", 0.8333, 0.8333, 0.1103], ["Si", 0.6667, 1.0, 0.1103], ["Si", 0.8333, 0.3333, 0.1103], ["Si", 0.0, 0.6667, 0.1103], ["Si", 0.0, 0.1667, 0.1103], ["C", 0.1667, 0.6667, 0.1241], ["C", 0.3333, 0.0, 0.1241], ["C", 0.1667, 0.1667, 0.1241], ["C", 0.3333, 0.5, 0.1241], ["C", 0.5, 0.8333, 0.1241], ["C", 0.5, 0.3333, 0.1241], ["C", 0.6667, 0.6667, 0.1241], ["C", 0.8333, 0.0, 0.1241], ["C", 0.6667, 0.1667, 0.1241], ["C", 0.8333, 0.5, 0.1241], ["C", 0.0, 0.8333, 0.1241], ["C", 0.0, 0.3333, 0.1241], ["Si", 0.1667, 0.6667, 0.1654], ["Si", 0.3333, 0.0, 0.1654], ["Si", 0.1667, 0.1667, 0.1654], ["Si", 0.3333, 0.5, 0.1654], ["Si", 0.5, 0.8333, 0.1654], ["Si", 0.5, 0.3333, 0.1654], ["Si", 0.6667, 0.6667, 0.1654], ["Si", 0.8333, 0.0, 0.1654], ["Si", 0.6667, 0.1667, 0.1654], ["Si", 0.8333, 0.5, 0.1654], ["Si", 0.0, 0.8333, 0.1654], ["Si", 0.0, 0.3333, 0.1654], ["C", 1.0, 0.5, 0.1791], ["C", 0.1667, 0.8333, 0.1791], ["C", 0.0, 0.0, 0.1791], ["C", 0.1667, 0.3333, 0.1791], ["C", 0.3333, 0.6667, 0.1791], ["C", 0.3333, 0.1667, 0.1791], ["C", 0.5, 0.5, 0.1791], ["C", 0.6667, 0.8333, 0.1791], ["C", 0.5, 1.0, 0.1791], ["C", 0.6667, 0.3333, 0.1791], ["C", 0.8333, 0.6667, 0.1791], ["C", 0.8333, 0.1667, 0.1791], ["Si", 1.0, 0.5, 0.2205], ["Si", 0.1667, 0.8333, 0.2205], ["Si", 0.0, 0.0, 0.2205], ["Si", 0.1667, 0.3333, 0.2205], ["Si", 0.3333, 0.6667, 0.2205], ["Si", 0.3333, 0.1667, 0.2205], ["Si", 0.5, 0.5, 0.2205], ["Si", 0.6667, 0.8333, 0.2205], ["Si", 0.5, 1.0, 0.2205], ["Si", 0.6667, 0.3333, 0.2205], ["Si", 0.8333, 0.6667, 0.2205], ["Si", 0.8333, 0.1667, 0.2205], ["C", 0.1667, 0.6667, 0.2344], ["C", 0.3333, 0.0, 0.2344], ["C", 0.1667, 0.1667, 0.2344], ["C", 0.3333, 0.5, 0.2344], ["C", 0.5, 0.8333, 0.2344], ["C", 0.5, 0.3333, 0.2344], ["C", 0.6667, 0.6667, 0.2344], ["C", 0.8333, 0.0, 0.2344], ["C", 0.6667, 0.1667, 0.2344], ["C", 0.8333, 0.5, 0.2344], ["C", 0.0, 0.8333, 0.2344], ["C", 0.0, 0.3333, 0.2344], ["H", 0.1667, 0.6667, 0.2578], ["H", 0.3333, 0.0, 0.2578], ["H", 0.1667, 0.1667, 0.2578], ["H", 0.3333, 0.5, 0.2578], ["H", 0.5, 0.8333, 0.2578], ["H", 0.5, 0.3333, 0.2578], ["H", 0.6667, 0.6667, 0.2578], ["H", 0.8333, 0.0, 0.2578], ["H", 0.6667, 0.1667, 0.2578], ["H", 0.8333, 0.5, 0.2578], ["H", 0.0, 0.8333, 0.2578], ["H", 0.0, 0.3333, 0.2578], ["O", 0.8189, 0.1487, 0.6369], ["O", 0.552, 0.0981, 0.8104], ["O", 0.0793, 0.9179, 0.7204], ["O", 0.0083, 0.5075, 0.6365], ["O", 0.9374, 0.4834, 0.8615], ["O", 0.9449, 0.6707, 0.9023], ["Sn", 0.8473, 0.5007, 0.6606], ["Sn", 0.6225, 0.1726, 0.9371], ["O", 0.9257, 0.2423, 0.8065], ["Sn", 0.2148, 0.728, 0.6692], ["O", 0.4161, 0.28, 0.8009], ["O", 0.8181, 0.6502, 0.9648], ["Sn", 0.6503, 0.6957, 0.889], ["O", 0.4515, 0.6054, 0.8276], ["O", 0.1762, 0.3293, 0.9651], ["O", 0.3683, 0.7971, 0.7917], ["O", 0.6819, 0.8979, 0.8036], ["Sn", 0.8239, 0.0085, 0.9376], ["O", 0.8212, 0.8417, 0.6892], ["Sn", 0.7693, 0.4799, 0.882], ["O", 0.3296, 0.158, 0.6358], ["O", 0.2047, 0.3599, 0.8039], ["O", 0.7693, 0.1425, 0.86], ["Si", 0.3172, 0.3264, 0.9516], ["O", 0.6766, 0.8495, 0.963], ["Sn", 0.5562, 0.4602, 0.8276], ["O", 0.6576, 0.0227, 0.9129], ["O", 0.0993, 0.3479, 0.8548], ["O", 0.6811, 0.8414, 0.636], ["O", 0.3786, 0.377, 0.8577], ["Sn", 0.5047, 0.7178, 0.7886], ["O", 0.4414, 0.6301, 0.8932], ["O", 0.8819, 0.5788, 0.7431], ["O", 0.6845, 0.1865, 0.7538], ["O", 0.2351, 0.7929, 0.91], ["O", 0.7672, 0.7486, 0.7427], ["O", 0.1951, 0.6836, 0.7411], ["O", 0.7023, 0.0247, 0.6897], ["O", 0.8243, 0.8357, 0.9152], ["O", 0.9991, 0.3735, 0.7397], ["Sn", 0.1086, 0.6641, 0.879], ["Sn", 0.6699, 0.833, 0.7179], ["O", 0.3212, 0.1848, 0.9648], ["O", 0.6619, 0.3297, 0.9646], ["O", 0.2208, 0.9445, 0.8328], ["Sn", 0.9594, 0.793, 0.9392], ["O", 0.834, 0.6496, 0.636], ["Si", 0.6445, 0.9928, 0.8776], ["O", 0.0395, 0.0945, 0.8308], ["O", 0.364, 0.873, 0.6955], ["O", 0.7863, 0.3285, 0.9082], ["O", 0.4979, 0.009, 0.9637], ["O", 0.6819, 0.3287, 0.6365], ["Sn", 0.3103, 0.5281, 0.8603], ["Sn", 0.5495, 0.2271, 0.7762], ["O", 0.1898, 0.3483, 0.6361], ["Sn", 0.1845, 0.646, 0.9411], ["Sn", 0.3108, 0.3313, 0.771], ["O", 0.2027, 0.2966, 0.7329], ["Sn", 0.1958, 0.1917, 0.6584], ["O", 0.0109, 0.6573, 0.6853], ["O", 0.7202, 0.5279, 0.691], ["O", 0.5945, 0.3326, 0.8581], ["O", 0.4703, 0.158, 0.9103], ["O", 0.3417, 0.6678, 0.965], ["O", 0.5024, 0.0016, 0.6359], ["Sn", 0.5302, 0.3658, 0.7032], ["O", 0.4913, 0.9531, 0.8634], ["Sn", 0.3738, 0.8967, 0.828], ["O", 0.2482, 0.6841, 0.8481], ["O", 0.9454, 0.7733, 0.8001], ["O", 0.5181, 0.6495, 0.6986], ["O", 0.7196, 0.6179, 0.855], ["O", 0.1786, 0.8307, 0.6371], ["O", 0.0131, 0.0225, 0.6351], ["O", 0.9849, 0.9805, 0.9621], ["O", 0.6243, 0.5031, 0.9073], ["Sn", 0.2005, 0.5071, 0.7318], ["O", 0.0117, 0.5055, 0.9631], ["O", 0.693, 0.8775, 0.8697], ["O", 0.1394, 0.1008, 0.7721], ["O", 0.5038, 0.5116, 0.6357], ["O", 0.5094, 0.1818, 0.6912], ["Sn", 0.0886, 0.9716, 0.8071], ["O", 0.961, 0.1569, 0.9096], ["Sn", 0.8401, 0.9915, 0.6603], ["Sn", 0.9479, 0.309, 0.8886], ["O", 0.3757, 0.0438, 0.7593], ["O", 0.6075, 0.5985, 0.7903], ["O", 0.127, 0.5059, 0.903], ["O", 0.3019, 0.317, 0.9168], ["O", 0.7007, 0.4228, 0.7978], ["Sn", 0.9029, 0.7234, 0.713], ["O", 0.4625, 0.4687, 0.9645], ["O", 0.8526, 0.0478, 0.7358], ["O", 0.8118, 0.1599, 0.9632], ["O", 0.2228, 0.5465, 0.6874], ["O", 0.8092, 0.312, 0.6855], ["Sn", 0.0533, 0.0816, 0.7307], ["O", 0.033, 0.1333, 0.6862], ["O", 0.3567, 0.3543, 0.6832], ["O", 0.3634, 0.5412, 0.7604], ["O", 0.1351, 0.8077, 0.9626], ["Si", 0.0673, 0.2555, 0.8231], ["Sn", 0.6332, 0.1458, 0.6638], ["Sn", 0.8243, 0.2188, 0.7236], ["O", 0.5359, 0.8391, 0.7471], ["Sn", 0.3937, 0.5524, 0.6648], ["O", 0.4946, 0.3484, 0.7459], ["Sn", 0.4479, 0.3087, 0.8921], ["Sn", 0.7933, 0.6195, 0.776], ["O", 0.3346, 0.6707, 0.6375], ["Sn", 0.733, 0.0904, 0.8158], ["Sn", 0.3651, 0.8757, 0.7403]]}, "definitions": "The barrier for holes is the channel's valence edge less the insulator's, and that for electrons is the insulator's conduction edge less the channel's. By our own rule, the glass's valence edge passes over one filled level for every 20 anions, which in oxides usually puts it 0.2 to 0.7 eV under the highest, and with nitrogen can put it further. Its conduction edge passes over up to as many empty levels that are spread over fewer than ten atoms.", "run_times": ["r²SCAN and HSE06 on the channel's crystal (8 atoms): 8 s on 16 vCPUs (Intel Xeon).", "melt, quench and vibrations of the glass with PET-MAD, 6 runs (111 atoms): 1,186 to 2,713 s each on 4 vCPUs (AMD EPYC, Intel Xeon).", "r²SCAN relaxation of the glass in the DFT code, 6 runs (111 atoms): 157 to 743 s each on 16 vCPUs (AMD EPYC, Intel Xeon).", "levels of the glass in the DFT code, once with HSE06 and twice with dielectric-dependent PBE0, 6 runs (111 atoms): 330 to 728 s each on 16 vCPUs (AMD EPYC, Intel Xeon).", "melt and quench of the insulator on the channel with PET-MAD, 10 runs (282 atoms): 537 to 2,251 s each on 16 vCPUs (AMD EPYC, Intel Xeon).", "r²SCAN relaxation of the stack in the DFT code, 10 runs (378 atoms): 231 to 531 s each on 16 vCPUs (Intel Xeon)."]}